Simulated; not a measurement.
{"material": "Zn0.67Mg0.33O with uncompensated vacancies on 6.25% of the O sites, stress-free", "series": ["Zn0.67Mg0.33O with n uncompensated anion vacancies, in a cell of 48 formula units, stress-free: the number n changes"], "method": "Plane-wave PAW DFT in our DFT code, with static nuclei, in a neutral periodic cell of 48 formula units, Zn32Mg16O45. Structures were searched with the learned potential PET-MAD, which also proposed the steps, and relaxed on r²SCAN+rVV10's forces at the k-point (¼, ¼, ¼). Values in r²SCAN, PBEsol and LDA are each relaxed again in that functional, on its own lattice, and HSE06's are single points on the r²SCAN+rVV10 structures. Energies, gaps and charges are taken on four k-points that include Γ, after a search for lower electronic states, which also tries spin in the main method, and in the others if the gap is narrow. A gap is between the last filled and the first empty level there, a defect's included. The smooth cutoff is centred at 570 eV, or 510 eV in HSE06. The cell's size and c/a are free, and it keeps its hexagonal or cubic shape. The cations are in one fixed quasi-random arrangement. Coordinations are Hoppe's effective ones, with their weighted bond lengths. Uncompensated vacancies were put in one at a time, and r²SCAN+rVV10 tried each on every distinct site of each stress-free phase. The layered structure is the wurtzite's own cell, relaxed with each column's mean buckling held at zero, so it needn't be a minimum. Rock salt and zinc blende have a quasi-random arrangement of their own. Two cells' levels are lined up by the mean electrostatic potential at their O atoms. There is no vibrational, surface or interface energy.", "known_errors": ["The checks against measurements give mean differences, for r²SCAN+rVV10 unless another method is named. Our marks were set beforehand. A value's is in brackets, and changes between compositions or stresses have to be within 50% of their size, with 80% going the right way.", "The lattice constant a, against AlScN and GaScN films: 0.8% off on 13 values (mark 1%); the changes are 31% off; 9 of 9 go the right way. This met our marks.", "The ratio c/a, against AlScN, AlBN, GaScN and ZnMgO films: 0.9% off on 20 values (mark 1.5%); the changes are 33% off; 12 of 12 go the right way. This met our marks.", "The HSE06 gap, against AlScN, AlBN, AlYN and ZnMgO films: 12% off on 13 values (mark 10%); the changes are 39% off; 7 of 8 go the right way. This missed our marks.", "The dopant's share past which rock salt is lower than wurtzite, against where it first appears in films: 33% off on 4 values (mark 25%). This missed our marks. It's 49% against 35 to 40% in AlScN, 37% against 58% in ZnMgO, and 19% against 30% in AlCrN.", "Other dopants weren't checked, nor the effects of vacancies or strain.", "VASP's r²SCAN+rVV10 differs by 1% on 7 energies (of 339 meV per formula unit on average).", "In undoped crystals, on 33 energies (of 350 meV per formula unit on average), the differences from the RPA are 3% for r²SCAN+rVV10, 5% for r²SCAN, 9% for PBEsol, 6% for LDA and 4% for HSE06.", "A doped cell's stress-free phases are searched twice, the second time harder. So a lower form may remain.", "Another quasi-random arrangement of the dopants changed 36 energies between phases by 5% on average, and 27 meV per formula unit at most."], "energy_over_the_wurtzite_phase_meV_per_formula_unit": {"layered hexagonal (held flat)": {"r²SCAN+rVV10": 60.3, "r²SCAN": 69.1, "PBEsol": 68.1, "LDA": 66.0, "HSE06": 77.4, "methods_agree_on_the_sign": "yes"}, "rock salt": {"r²SCAN+rVV10": 53.2, "r²SCAN": 96.0, "PBEsol": 95.4, "LDA": 79.7, "HSE06": 134.5, "methods_agree_on_the_sign": "yes"}, "zinc blende": {"r²SCAN+rVV10": 28.7, "r²SCAN": 28.5, "PBEsol": 24.6, "LDA": 24.6, "HSE06": 31.4, "methods_agree_on_the_sign": "yes"}}, "lowest_of_these": {"r²SCAN+rVV10": "wurtzite", "r²SCAN": "wurtzite", "PBEsol": "wurtzite", "LDA": "wurtzite", "HSE06": "wurtzite"}, "changes": {"from": "ZnO with Mg on 33.3% of the cation sites, stress-free", "the layered hexagonal (held flat) phase's energy over the wurtzite phase's, in meV per formula unit": {"r²SCAN+rVV10": 18.1, "r²SCAN": 15.4, "PBEsol": 12.8, "LDA": 16.1, "HSE06": 10.0, "methods_agree_on_the_sign": "yes"}, "the rock salt phase's energy over the wurtzite phase's, in meV per formula unit": {"r²SCAN+rVV10": 37.7, "r²SCAN": 31.0, "PBEsol": 22.5, "LDA": 28.9, "HSE06": 17.9, "methods_agree_on_the_sign": "yes"}, "the zinc blende phase's energy over the wurtzite phase's, in meV per formula unit": {"r²SCAN+rVV10": 0.3, "r²SCAN": -0.3, "PBEsol": 0.0, "LDA": 0.8, "HSE06": -2.2, "methods_agree_on_the_sign": "too close to tell"}, "the wurtzite phase's gap, in eV": {"r²SCAN+rVV10": 0.69, "r²SCAN": 0.64, "PBEsol": 0.77, "LDA": 0.81, "HSE06": 0.2, "methods_agree_on_the_sign": "yes"}, "the wurtzite phase's last filled and first empty levels, in eV": {"HSE06": [0.76, 0.96]}}, "phases": {"wurtzite": {"search": "The last vacancy had 46 distinct sites, and r²SCAN+rVV10 refined 6.", "r²SCAN+rVV10": {"a_A": 3.209, "c_A": 5.093, "c_over_a": 1.587, "mean_u": 0.3864, "least_and_most_buckling_of_a_column_A": [0.56, 0.73], "volume_per_cation_site_A3": 22.7, "by_element": {"Zn": {"coordination": 3.6, "bond_A": 1.976, "bader_charge_e": 1.15}, "Mg": {"coordination": 4.0, "bond_A": 1.956, "bader_charge_e": 1.73}, "O": {"coordination": 4.0, "bond_A": 1.968, "bader_charge_e": -1.44}}}, "r²SCAN": {"a_A": 3.217, "c_A": 5.111}, "PBEsol": {"a_A": 3.215, "c_A": 5.109}, "LDA": {"a_A": 3.174, "c_A": 5.047}, "gap_eV": {"r²SCAN+rVV10": 2.72, "r²SCAN": 2.71, "PBEsol": 2.25, "LDA": 2.4, "HSE06": 3.54}, "lowest_sites_found": [{"what": "anion vacancy", "bonded_sites": ["Zn", "Zn", "Zn", "Zn"], "nearest_vacancy_A": 4.5}, {"what": "anion vacancy", "bonded_sites": ["Zn", "Zn", "Zn", "Zn"], "nearest_vacancy_A": 4.5}, {"what": "anion vacancy", "bonded_sites": ["Zn", "Zn", "Zn", "Zn"], "nearest_vacancy_A": 4.5}]}, "layered hexagonal (held flat)": {"r²SCAN+rVV10": {"a_A": 3.4, "c_A": 4.354, "c_over_a": 1.28, "mean_u": 0.5, "least_and_most_buckling_of_a_column_A": [0.0, 0.0], "volume_per_cation_site_A3": 21.8, "by_element": {"Zn": {"coordination": 4.2, "bond_A": 2.037, "bader_charge_e": 1.17}, "Mg": {"coordination": 4.7, "bond_A": 2.023, "bader_charge_e": 1.74}, "O": {"coordination": 4.6, "bond_A": 2.03, "bader_charge_e": -1.45}}}, "r²SCAN": {"a_A": 3.409, "c_A": 4.37}, "PBEsol": {"a_A": 3.405, "c_A": 4.38}, "LDA": {"a_A": 3.365, "c_A": 4.318}, "gap_eV": {"r²SCAN+rVV10": 1.93, "r²SCAN": 1.89, "PBEsol": 1.52, "LDA": 1.63, "HSE06": 2.72}, "last_filled_and_first_empty_levels'_shifts_from_the_wurtzite_phase_eV": {"HSE06": [0.83, 0.02]}}, "rock salt": {"search": "The last vacancy had 44 distinct sites, and r²SCAN+rVV10 refined 6.", "r²SCAN+rVV10": {"a_A": 4.224, "volume_per_cation_site_A3": 18.84, "by_element": {"Zn": {"coordination": 5.4, "bond_A": 2.133, "bader_charge_e": 1.2}, "Mg": {"coordination": 6.0, "bond_A": 2.099, "bader_charge_e": 1.75}, "O": {"coordination": 5.9, "bond_A": 2.115, "bader_charge_e": -1.47}}}, "r²SCAN": {"a_A": 4.236}, "PBEsol": {"a_A": 4.238}, "LDA": {"a_A": 4.185}, "gap_eV": {"r²SCAN+rVV10": 1.16, "r²SCAN": 1.13, "PBEsol": 0.77, "LDA": 0.96, "HSE06": 1.71}, "last_filled_and_first_empty_levels'_shifts_from_the_wurtzite_phase_eV": {"HSE06": [1.55, -0.28]}, "lowest_sites_found": [{"what": "anion vacancy", "bonded_sites": ["Zn", "Zn", "Zn", "Zn", "Zn", "Zn"], "nearest_vacancy_A": 3.0}, {"what": "anion vacancy", "bonded_sites": ["Zn", "Zn", "Zn", "Zn", "Zn", "Zn"], "nearest_vacancy_A": 3.0}, {"what": "anion vacancy", "bonded_sites": ["Zn", "Zn", "Zn", "Zn", "Zn", "Zn"], "nearest_vacancy_A": 3.0}]}, "zinc blende": {"search": "The last vacancy had 46 distinct sites, and r²SCAN+rVV10 refined 6.", "r²SCAN+rVV10": {"a_A": 4.499, "volume_per_cation_site_A3": 22.77, "by_element": {"Zn": {"coordination": 3.6, "bond_A": 1.973, "bader_charge_e": 1.14}, "Mg": {"coordination": 4.0, "bond_A": 1.956, "bader_charge_e": 1.73}, "O": {"coordination": 4.0, "bond_A": 1.966, "bader_charge_e": -1.43}}}, "r²SCAN": {"a_A": 4.512}, "PBEsol": {"a_A": 4.51}, "LDA": {"a_A": 4.453}, "gap_eV": {"r²SCAN+rVV10": 1.98, "r²SCAN": 1.96, "PBEsol": 1.55, "LDA": 1.72, "HSE06": 2.65}, "last_filled_and_first_empty_levels'_shifts_from_the_wurtzite_phase_eV": {"HSE06": [0.32, -0.57]}, "lowest_sites_found": [{"what": "anion vacancy", "bonded_sites": ["Zn", "Zn", "Zn", "Zn"], "nearest_vacancy_A": 3.2}, {"what": "anion vacancy", "bonded_sites": ["Zn", "Zn", "Zn", "Zn"], "nearest_vacancy_A": 3.2}, {"what": "anion vacancy", "bonded_sites": ["Zn", "Zn", "Zn", "Zn"], "nearest_vacancy_A": 3.2}]}}, "r²SCAN+rVV10_structure_of_the_wurtzite_phase": {"cell_A": [[9.626, 0.0, 0.0], [0.0, 11.115, 0.0], [0.0, 0.0, 10.186]], "fractional_positions": {"Zn": "0.9999 0.0004 0.0280; 0.1663 0.2451 0.9972; 0.9995 0.1401 0.2456; 0.9992 0.0008 0.5300; 0.1617 0.2485 0.4979; 0.9992 0.1438 0.7435; 0.1677 0.4123 0.7500; 0.9973 0.6664 0.2486; 0.1431 0.9286 0.2466; 0.9967 0.4961 0.4999; 0.9999 0.6684 0.7490; 0.1451 0.9282 0.7462; 0.3329 0.1660 0.2529; 0.5020 0.4174 0.2524; 0.5221 0.2392 0.4929; 0.3355 0.5009 0.0012; 0.4992 0.7517 0.9986; 0.5013 0.9188 0.2496; 0.5012 0.7525 0.4991; 0.5022 0.9180 0.7476; 0.8340 0.2447 0.0029; 0.6677 0.1645 0.2768; 0.6686 0.0199 0.4923; 0.8154 0.2360 0.4908; 0.6677 0.1667 0.7522; 0.8353 0.4091 0.7484; 0.6663 0.4995 0.9987; 0.8546 0.9288 0.2466; 0.6708 0.5004 0.4998; 0.8309 0.7568 0.4997; 0.6704 0.6699 0.7496; 0.8555 0.9321 0.7450", "Mg": "0.1638 0.4119 0.2467; 0.9993 0.4996 0.9967; 0.1634 0.7538 0.9993; 0.1619 0.7528 0.4977; 0.3304 0.0005 0.9980; 0.5009 0.2512 0.0037; 0.3307 0.9995 0.4983; 0.3340 0.1659 0.7461; 0.5014 0.4172 0.7456; 0.3312 0.6710 0.2499; 0.3331 0.4980 0.4980; 0.3301 0.6688 0.7489; 0.6703 0.0015 0.0013; 0.8340 0.4109 0.2482; 0.8361 0.7552 0.9954; 0.6700 0.6708 0.2467", "O": "0.1600 0.2424 0.1926; 0.9951 0.1594 0.4400; 0.1658 0.4153 0.4388; 0.1610 0.2437 0.6924; 0.9992 0.1591 0.9384; 0.1672 0.4147 0.9447; 0.9983 0.4984 0.1893; 0.1636 0.7571 0.1931; 0.9958 0.6656 0.4428; 0.1586 0.9213 0.4410; 0.0004 0.4996 0.6938; 0.1647 0.7575 0.6911; 0.9999 0.6667 0.9425; 0.1596 0.9210 0.9409; 0.3268 0.9978 0.1923; 0.5049 0.2473 0.1964; 0.3381 0.1683 0.4464; 0.5027 0.4119 0.4464; 0.3275 0.9977 0.6917; 0.5020 0.2492 0.6874; 0.3371 0.1669 0.9391; 0.4999 0.4159 0.9387; 0.3317 0.5007 0.1962; 0.5000 0.7510 0.1925; 0.3307 0.6679 0.4430; 0.5038 0.9225 0.4438; 0.3327 0.5008 0.6905; 0.4998 0.7495 0.6925; 0.3299 0.6690 0.9420; 0.5014 0.9203 0.9425; 0.6729 0.0026 0.1949; 0.8353 0.2405 0.1973; 0.8319 0.4074 0.4406; 0.6733 0.0000 0.6872; 0.8380 0.2422 0.6852; 0.6648 0.1668 0.9429; 0.8339 0.4121 0.9429; 0.6698 0.5011 0.1930; 0.8351 0.7595 0.1890; 0.6680 0.6677 0.4392; 0.8362 0.9257 0.4409; 0.6709 0.5009 0.6932; 0.8357 0.7603 0.6941; 0.6691 0.6686 0.9441; 0.8395 0.9230 0.9395"}}, "run_times": ["one phase's search with PET-MAD, and its r²SCAN+rVV10 relaxations in our DFT code, 3 runs (96 atoms): 103 to 125 s each on 4 vCPUs (AMD EPYC).", "one phase's search with PET-MAD, and its r²SCAN+rVV10 relaxations in our DFT code, 3 runs (96 atoms): 111 to 168 s each on 8 vCPUs (AMD EPYC).", "r²SCAN+rVV10 single points in our DFT code with a vacancy on each distinct site, and relaxations with steps from PET-MAD, 9 runs (93 to 95 atoms): 926 to 2,655 s each on 8 vCPUs (AMD EPYC, AMD EPYC 9755, Intel Xeon).", "one route's r²SCAN+rVV10 relaxations and elastic bands in our DFT code, with starts and steps from PET-MAD (93 atoms): 504 s on 8 vCPUs (AMD EPYC).", "r²SCAN+rVV10 single points in our DFT code, with a search for lower electronic states and Bader charges (93 atoms): 733 s on 8 vCPUs (AMD EPYC).", "the phases, bands and saddle relaxed again in r²SCAN, in our DFT code, with steps from PET-MAD (93 atoms): 1,055 s on 8 vCPUs (AMD EPYC).", "r²SCAN single points in our DFT code, with a search for lower electronic states (93 atoms): 123 s on 8 vCPUs (AMD EPYC).", "the phases, bands and saddle relaxed again in PBEsol, in our DFT code, with steps from PET-MAD (93 atoms): 1,125 s on 8 vCPUs (Intel Xeon).", "PBEsol single points in our DFT code, with a search for lower electronic states (93 atoms): 133 s on 8 vCPUs (Intel Xeon).", "the phases, bands and saddle relaxed again in LDA, in our DFT code, with steps from PET-MAD (93 atoms): 1,314 s on 8 vCPUs (AMD EPYC).", "LDA single points in our DFT code, with a search for lower electronic states (93 atoms): 272 s on 8 vCPUs (Intel Xeon).", "HSE06 single points in our DFT code, with a search for lower electronic states (93 atoms): 2,684 s on 16 vCPUs (Intel Xeon)."]}